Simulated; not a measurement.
{"formula": "Ac2(CN2)NCl", "space_group": "Cmmm", "property": "electric field gradients and quadrupole couplings", "method": {"name": "r²SCAN", "program": "dft", "known_error": "In our tests on 74 crystals, 83 quadrupole couplings of various elements lay typically 10% from the measured ones, and within 25% four times in five, though small ones can be far off."}, "notes": ["The gradients are for atoms at rest. Vzz is the tensor's principal value of largest size. A coupling is the size of eQVzz/h, for the isotope's tabulated quadrupole moment Q (Stone, IAEA, INDC(NDS)-0833, 2021). A site's number counts its element's sites in the structure's order.", "We haven't compared a gradient at Ac1 and Ac2 with measurement, so the known error doesn't cover it.", "The values leave out spin–orbit coupling.", "The remaining notes are on the crystal's structure and ground state.", "The gap in r²SCAN is typically 20 to 30% too narrow, by our tests."], "structure": {"cell": {"a": 9.962, "b": 13.746, "c": 4.101}, "sites": [["Ac", "4g", 0.2099, 0, 0], ["Ac", "4j", 0, 0.3592, 0.5], ["C", "4e", 0.25, 0.25, 0], ["N", "4h", 0.3436, 0, 0.5], ["N", "8p", 0.1744, 0.3205, 0], ["Cl", "4j", 0, 0.1219, 0.5]], "relaxed_in": "r²SCAN", "starting_structure": "a guess, made by putting other elements into another crystal's structure, and relaxing or resizing it with learned potentials"}, "values": {"sites": {"Ac1": {"Vzz_1e21_V_per_m2": -33.8, "asymmetry": 0.61}, "Ac2": {"Vzz_1e21_V_per_m2": -19.6, "asymmetry": 0.55}, "C": {"Vzz_1e21_V_per_m2": -3.99, "asymmetry": 0.06}, "N1": {"Vzz_1e21_V_per_m2": 1.18, "asymmetry": 0.09, "isotope": "14N", "quadrupole_coupling_size_MHz": 0.583, "highest_NQR_line_MHz": 0.45}, "N2": {"Vzz_1e21_V_per_m2": 1.59, "asymmetry": 0.39, "isotope": "14N", "quadrupole_coupling_size_MHz": 0.785, "highest_NQR_line_MHz": 0.665}, "Cl": {"Vzz_1e21_V_per_m2": 1.79, "asymmetry": 0.23, "Vzz_axis": "along c", "isotope": "35Cl", "quadrupole_coupling_size_MHz": 3.54, "highest_NQR_line_MHz": 1.79}}}, "ground_state": {"method": "r²SCAN", "program": "dft", "energy_above_hull_meV_per_atom": 0, "magnetic_order": "none"}, "notes_on_the_results": {"notes": ["By Löwdin's projections, Cl's p orbital along the axis of Vzz holds 1.80 electrons, and the two across it 1.81 each on average. These counts move charge from anions to cations, so they compare only between sites with like neighbours, and to about 0.03 electron. In our tests an imbalance of under 0.2 electron followed the gradient poorly."]}, "run_times": {"this_property": ["r²SCAN single point with electric field gradients (14 atoms, 144 k-points): 51 s on 4 vCPUs (Intel Xeon).", "r²SCAN single point (14 atoms, 144 k-points): 53 s on 4 vCPUs (Intel Xeon).", "Together these used 6.9 vCPU-minutes."]}}